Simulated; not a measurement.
{"formula": "MnCu3", "space_group": "Pm-3m", "property": "relaxed structure and formation energy", "method": {"name": "r²SCAN", "program": "our DFT code", "known_error": "On magnetic metals in our tests, it missed measured formation enthalpies by 0.08 eV per atom and volumes by 2% on average. Its competing phases and elements may have used one too. Put on one zero, their energies agreed within 0.13 meV per atom in nine of ten, but about one magnetic run in fifty ended in another state."}, "notes": ["A learned potential took the relaxation's first steps, and DFT finished it. No distortion of lower symmetry was looked for, except any that an order of spins or orbitals brings, so the crystal may be unstable against one.", "The hull is built from a list of measured and predicted phases of these elements, in the same method. Most of those were relaxed by a learned potential and then loosely by DFT, which in a few left the potential's cell as it was.", "In our tests the cohesive energies of 22 transition metals missed by 0.4 eV per atom on average, and a compound carries its elements' errors in proportion.", "The states at the Fermi level are averaged over about 0.1 eV.", "The formation energy is relative to antiferromagnetic δ-Mn (lower in r²SCAN than its usual form) and fcc Cu.", "r²SCAN can give a metal moments that are too large, or that the real one lacks, and can choose the wrong order."], "caution": "Some of these results are doubtful; see the notes after them.", "values": {"formation_energy_eV_per_atom": 0.007, "energy_above_hull_meV_per_atom": 51, "cohesive_energy_eV_per_atom": 3.72, "band_gap_eV": 0.0, "states_at_fermi_level_per_eV_per_atom": 0.45, "unenhanced_sommerfeld_coefficient_mJ_per_K2_per_mol_of_atoms": 1.06, "density_g_per_cm3": 8.23, "volume_Å3_per_atom": 12.39, "magnetic_order": "antiferromagnetic", "kind_of_order_is_decided_in_this_method": true, "net_moment_μB_per_formula_unit": 0.0, "dimensions_of_bonding": 3, "is_polar": false, "nearest_neighbours_Å": {"Mn–Cu": 2.6}, "neighbours": {"Mn": "12 Cu at 2.60 Å [cuboctahedron]", "Cu": "4 Mn at 2.60 Å and 8 Cu at 2.60 Å [cuboctahedron]"}, "shortest_distances_of_other_pairs_Å": {"Mn–Mn": 3.67}, "lowest_mixture_of_other_formulas": [{"formula": "MnCu4", "space_group": "I4/m", "share_of_atoms": 0.893, "formation_energy_eV_per_atom": -0.036, "structure_is_by_analogy": true}, {"formula": "Mn2Cu", "space_group": "I4/mmm", "share_of_atoms": 0.107, "formation_energy_eV_per_atom": -0.118, "structure_is_from": "our own calculations"}], "energy_above_that_mixture_meV_per_atom": 51}, "structure": {"cell": {"a": 3.673}, "sites": [["Mn", "1a", 0, 0, 0], ["Cu", "3c", 0, 0.5, 0.5]], "relaxed_in": "r²SCAN", "before_relaxation": {"source": "an ordered model of a disordered alloy, made by putting other elements into a structure from the Materials Project or the Crystallography Open Database and relaxing it with the learned potential PET-OMat", "space_group": "Pm-3m", "cell": {"a": 3.687}, "sites": [["Mn", "1a", 0, 0, 0], ["Cu", "3c", 0, 0.5, 0.5]]}}, "repeats": [{"of": "relaxation and ground state", "report": ["VASP relaxed MnCu₃ again in r²SCAN, from our DFT code's structure but with its own starting spins, with VASP's own PAW files and energies of the elements. Our DFT code's values are in brackets.", "It has space group Pm-3m, with a = 3.673 Å (3.673 Å).", "Formation energy: 0.005 eV per atom (0.007).", "Volume: 12.39 Å³ per atom (12.39).", "Gap: 0.00 eV (0.00).", "Net moment: 0.00 μB per formula unit (0.00).", "Largest site moment: 3.95 μB (3.94).", "Magnetism: antiferromagnetic, with no net moment. Spins are opposed in 1/3 of the Mn–Mn pairs at 3.67 Å and in 2/3 at 5.19 Å. The spins form alternating (100) layers, 3.7 Å apart. The moments within atomic spheres, whose radii are about 0.4 of each atom's shortest bond and so grow with it, are Mn ±3.95; Cu ±0.09 and 0.00 μB.", "This is the lowest state found from four collinear starts. On the structure relaxed from parallel spins, rougher runs with fewer k-points give the states these energies in meV per Mn, by the share of Mn–Mn pairs that are opposed: this order (1/3 at 3.68 Å), −53; 2/3 at 3.68 Å, −35; parallel, 0; all at 3.68 Å, +44. With each relaxed and with the full k-points, this state lies 61 meV per Mn below parallel spins.", "This order strains the crystal by up to 1.4%, which is averaged out in the structure above."], "run_times": {"this_calculation": ["The learned potential PET-OMat, finite-difference Hessian to precondition DFT's relaxation, 3 runs: from 7 s (4 atoms) to 10 s (8 atoms) on 4 vCPUs (Intel Xeon), summing to 25 s."]}}], "notes_on_the_results": {"notes": ["Another structure of this formula, one from the Materials Project in space group P6_3/mmc, lies 16 meV per atom below the crystal. That structure has a formation energy of −0.009 eV per atom and 12.3 Å³ per atom, and is listed with 8 atoms in its primitive cell. On its own mesh of k-points, that structure's gap is zero in r²SCAN.", "In its magnetic order, a distortion strains the crystal by up to 1.4%, which is averaged out in the structure that is given."]}, "run_times": {"relaxation_and_ground_state": ["The learned potential PET-OMat, first guess at the structure, which DFT may not use (4 atoms): 6 s on 4 vCPUs (AMD EPYC).", "Our DFT code, r²SCAN single point, 7 runs (spin-polarised): from 6 s (4 atoms, 256 k-points) to 17 s (8 atoms, 968 k-points) on 4 vCPUs, summing to 68 s.", "Our DFT code, r²SCAN relaxation, 3 runs (spin-polarised): from 5 s (4 atoms, 686 k-points, 4 steps) to 82 s (8 atoms, 968 k-points, 6 steps) on 4 vCPUs, summing to 2.0 min.", "Our DFT code, r²SCAN single point with band energies (8 atoms, 968 k-points, bands at 205 k-points, spin-polarised): 26 s on 4 vCPUs (AMD EPYC 9R45).", "Together these used 15 vCPU-minutes."]}}